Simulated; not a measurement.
{"formula": "Rb2SnSbH", "space_group": "P2_1/m", "property": "effective masses", "method": {"name": "r²SCAN+rVV10 without spin–orbit coupling or phonons, as the bare bands' conductivity masses, averaged over each edge's carriers at 300 K", "program": "The DFT code and BoltzTraP2 26.3.1", "known_error": "In our tests against HSE06 with spin–orbit coupling, r²SCAN's mean masses were 8% off for the electrons of 12 semiconductors and 13% off for the holes of nine, which were mostly too light."}, "notes": ["A carrier's mass is the harmonic mean over directions.", "The distance to the next band is the least at one k-point, among the states within 0.1 eV of the edge.", "Spin–orbit coupling on its heavy atoms can change the masses markedly.", "Coordinates of k are in the reciprocal axes of the conventional cell.", "The remaining notes are on the crystal's structure and ground state.", "Without spin–orbit coupling, a narrow gap in r²SCAN+rVV10 of a compound of Sb, Te, Hg or Tl can be too wide as well as too narrow."], "structure": {"cell": {"a": 7.091, "b": 4.464, "c": 11.079, "beta": 101.72}, "sites": [["Rb", "2e", 0.2029, 0.25, 0.4124], ["Rb", "2e", 0.7089, 0.25, 0.934], ["Sn", "2e", 0.6682, 0.25, 0.3122], ["Sb", "2e", 0.1593, 0.25, 0.7937], ["H", "2e", 0.4315, 0.25, 0.2075]], "relaxed_in": "r²SCAN+rVV10", "starting_structure": "a calculated one from the Alexandria database"}, "values": {"electron_mass_mₑ": 0.21, "electron_masses_by_direction_mₑ": {"along b": 0.092, "at 13° from c": 0.33, "at 13° from the normal to the bc plane": 1.9}, "electron_density_of_states_mass_mₑ": 0.43, "effective_density_of_conduction_states_at_300_K_per_cm3": 7e+18, "conduction_bottom_at": "zone-boundary point k = (0.5, 0, −0.5)", "distance_to_the_next_conduction_band_eV": 0.42, "hole_mass_mₑ": 0.57, "hole_masses_by_direction_mₑ": {"at 4° from c": 0.27, "along b": 1.1, "at 4° from the normal to the bc plane": 1.6}, "hole_density_of_states_mass_mₑ": 0.75, "effective_density_of_valence_states_at_300_K_per_cm3": 1.6e+19, "valence_top_at": "zone-boundary point k = (0.5, 0, −0.5)", "distance_to_the_next_valence_band_eV": 0.9}, "ground_state": {"method": "r²SCAN+rVV10", "program": "dft", "energy_above_hull_meV_per_atom": 0, "magnetic_order": "none"}, "run_times": {"this_property": ["r²SCAN+rVV10 single point with band energies, 6 runs (10 atoms, 72 k-points): from 4 s (bands at 48 k-points) to 15 s (bands at 255 k-points) on 16 vCPUs, summing to 66 s.", "BoltzTraP2, band interpolation and Boltzmann transport (10 atoms, 4 bands, 792 irreducible k-points): 24 s on 4 vCPUs (Intel Xeon).", "Together these used 19 vCPU-minutes."]}}